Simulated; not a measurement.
{"formula": "InF3", "space_group": "R-3c", "property": "band gap", "method": {"name": "HSE06, without phonons or spin–orbit coupling, but for the values that name the coupling", "program": "dft", "known_error": "In our tests on 19 halides to which it gave over 6 eV, HSE06 was 2 eV narrower than the measured gap on average."}, "notes": ["Coordinates of k are in the reciprocal axes of the conventional cell."], "values": {"band_gap_eV": 6.46, "gap_type": "indirect, but nearly direct", "valence_top_at": "zone-boundary point k = (0, 0.5, 1)", "conduction_bottom_at": "Γ", "least_direct_gap_eV": 6.47, "least_direct_gap_at": "Γ", "band_gap_with_spin_orbit_eV": 6.46}, "measured": ["Measured: band gap 8.2 eV."], "structure": {"cell": {"a": 5.296, "c": 14.602}, "sites": [["In", "6b", 0, 0, 0], ["F", "18e", 0.3671, 0, 0.25]], "relaxed_in": "r²SCAN", "starting_structure": "a measured one from the Crystallography Open Database"}, "ground_state": {"method": "r²SCAN", "program": "dft", "energy_above_hull_meV_per_atom": 0, "band_gap_eV": 5.13, "magnetic_order": "none"}, "notes_on_the_results": {"notes": ["Spin–orbit coupling doesn't change the gap in r²SCAN on this structure, and so is taken not to change HSE06's."]}, "run_times": {"this_property": ["HSE06 single point with band energies (8 atoms, 50 k-points, bands at 2 k-points): 9 s on 16 vCPUs (AMD EPYC).", "r²SCAN+SOC single point with band energies (8 atoms, 108 k-points, with a search for the band edges): 12 s on 16 vCPUs (AMD EPYC).", "Together these used 5.6 vCPU-minutes.", "Of these, the runs added for a study of the band edges with spin–orbit coupling used 3.2 vCPU-minutes."]}}